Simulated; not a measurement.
{"material": "P2₁/m Nb₂Se₃(10-1) on Pm-3m AuZn(100)", "family": "joints between two conductors", "design": {"substrate": "AuZn", "film": "Nb2Se3", "fit": 1}, "method": "One abrupt interface between two stoichiometric slabs in vacuum, at 0 K, with the film strained to the substrate. Each crystal was relaxed beforehand in r²SCAN+rVV10 in VASP. The learned potential PET-MAD ranked its faces and endings, and with D3 chose the arrangement, and but for a ferromagnet set the film's thinning and inner displacements and each slab's far face, which DFT holds as they are. r²SCAN+rVV10 in our DFT code (PAW, 480 eV, dipole correction) relaxed up to 6 Å on each side of the interface, and the same atoms of each slab alone, for up to three pairs of endings. The values are those of the pair with the highest work of separation less what its two cuts cost in the potential.", "check_against_measurements": {"summary": "The works were compared with published values for 30 pairs. The 6 pairs of solid elements, whose values rest on estimated surface energies, were 0.27 J/m² off (root mean square), but the 24 of a metal on a carbide, nitride or boride, mostly measured as liquid drops and then raised by 28% (the median by which the solid metals' calculated surface energies exceed their liquids' measured surface tensions), were 1.3 J/m² too high on average, and their differences hardly beat predicting none (1.15 against 1.26 J/m²). The work functions of 41 faces, nearly all of elements, were 0.31 eV off, and 0.11 eV too low on average. Works between other compounds, and the distance, are unchecked. About a fifth of the library was added after this comparison: most of its magnets, ordered alloys and semimetals, every crystal of over 24 atoms, and those with Pr, Nd or a noble gas.", "properties": {"work of separation": {"bar": "missed, with an error in a change of 1.18 J/m², against a bar of 0.45 and 1.44 for predicting no change", "least_change_taken_as_resolved": "1.45 J/m²"}, "contact potential": {"bar": "missed, with an error in a change of 0.41 eV, against a bar of 0.30 and 0.82 for predicting no change", "least_change_taken_as_resolved": "0.45 eV"}}}, "known_limit": "Where a line on other endings gives only their values, their warnings weren't printed. Such an ending may have a field, charge in its bands, next to no gap or rearranged atoms, as about half of those in a test of junctions did.", "warnings": ["Nothing tests whether the two crystals would react, or whether this interface could be grown. Other faces, endings or oxygen contents can give very different values."], "substrate": {"formula": "AuZn", "space_group": "Pm-3m", "lattice_lengths_A": [3.14, 3.14, 3.14], "face": "(100)", "cells_in_the_ending": 1, "outer_planes_before_relaxing": "Zn, Au at 1.6 Å", "bare_work_function_eV": 4.46}, "film": {"formula": "Nb2Se3", "space_group": "P2_1/m", "lattice_lengths_A": [6.554, 3.453, 9.237], "face": "(10-1)", "cells_in_the_ending": 1, "outer_planes_before_relaxing": "Se₂, NbSe at 0.6 Å, Nb₂ at 1.8 Å, NbSe at 3.1 Å", "bare_work_function_eV": 4.85}, "fit": "3 cells of Nb₂Se₃(10-1) on 10 of AuZn(100), with [010] along [013], in 98.6 Å² and 140 atoms; the film is strained by −0.4% and −4.2% in the plane and +1.8% along its normal", "values": {"work_of_separation_J_per_m2": 1.01, "shortest_distance_across_A": 2.43, "contact_potential_eV": 0.39}, "standard_errors": {}, "definitions": {"work_of_separation_J_per_m2": "The energy to part the interface into two relaxed slabs, with the film still strained.", "shortest_distance_across_A": "The shortest distance between an atom of the substrate and one of the film.", "contact_potential_eV": "The film's work function less the substrate's, on the bare faces that join."}, "search": ["the learned potential PET-MAD, with D3's dispersion, relaxed 32 placings of 2 pairs of endings, and has a work of separation of 1.21 J/m² for this one", "AuZn ends, before relaxing and in one cell of its face, in Zn, Au at 1.6 Å", "Nb₂Se₃ ends, before relaxing and in one cell of its face, in Se₂, NbSe at 0.6 Å, Nb₂ at 1.8 Å, NbSe at 3.1 Å"], "other_endings": ["in the same DFT with AuZn ending in Au, Zn at 1.6 Å, which ranks 0.20 J/m² behind: contact potential −0.07 eV and work of separation 0.90 J/m²"], "bonding": "shortest distance across 2.43 Å (Se–Zn, the film's atom first); contacts within 1.17 times their covalent radii and 0.7 Å of both atoms' shortest: Se–Zn 9.1 per nm² at 2.43–2.76 Å, Nb–Zn 2.0 per nm² at 2.94–3.01 Å", "structure": {"cell_A": [[3.14, 9.42, 0.0], [-9.42, 3.14, 0.0], [0.0, 0.0, 35.84]], "symbols": "Au Zn Au Zn Au Zn Au Zn Au Zn Au Zn Au Zn Au Zn Au Zn Au Zn Au Zn Au Zn Au Zn Au Zn Au Zn Au Zn Au Zn Au Zn Au Zn Au Zn Au Zn Au Zn Au Zn Au Zn Au Zn Au Zn Au Zn Au Zn Au Zn Au Zn Au Zn Au Zn Au Zn Au Zn Au Zn Au Zn Au Zn Au Zn Au Zn Au Zn Se Se Se Nb Nb Nb Nb Se Se Se Se Se Se Nb Nb Nb Nb Se Se Se Se Se Se Nb Nb Nb Nb Se Se Se Se Se Se Nb Nb Nb Nb Se Se Se Se Se Se Nb Nb Nb Nb Se Se Se Se Se Se Nb Nb Nb Nb Se Se Se", "substrate_atoms": 80, "positions_from_the_learned_potential_A": [[-6.28, 3.14, 6.66], [-4.71, 4.71, 8.07], [-6.28, 3.14, 9.73], [-4.71, 4.71, 11.27], [-6.32, 3.16, 12.85], [-4.79, 4.69, 14.38], [-6.45, 3.14, 16.01], [-4.72, 4.71, 17.17], [-6.28, 6.28, 6.66], [-4.71, 7.85, 8.07], [-6.28, 6.28, 9.73], [-4.71, 7.85, 11.27], [-6.32, 6.24, 12.85], [-4.75, 7.81, 14.29], [-6.41, 6.34, 16.07], [-4.65, 7.79, 17.3], [-6.28, 9.42, 6.66], [-4.71, 10.99, 8.07], [-6.28, 9.42, 9.73], [-4.71, 10.99, 11.27], [-6.29, 9.41, 12.82], [-4.79, 11.04, 14.38], [-6.24, 9.36, 15.92], [-4.59, 10.76, 17.51], [-3.14, 3.14, 6.66], [-1.57, 4.71, 8.07], [-3.14, 3.14, 9.73], [-1.57, 4.71, 11.27], [-3.13, 3.12, 12.84], [-1.49, 4.67, 14.3], [-3.07, 3.17, 15.84], [-1.68, 4.84, 17.32], [-3.14, 6.28, 6.66], [-1.57, 7.85, 8.07], [-3.14, 6.28, 9.73], [-1.57, 7.85, 11.27], [-3.14, 6.24, 12.81], [-1.56, 7.9, 14.24], [-3.12, 6.3, 15.77], [-1.58, 7.87, 17.34], [-3.14, 9.42, 6.66], [-1.57, 10.99, 8.07], [-3.14, 9.42, 9.73], [-4.71, 1.57, 11.27], [-3.17, 9.46, 12.81], [-4.72, 1.6, 14.35], [-3.13, 9.4, 15.82], [-4.65, 1.57, 17.16], [3.14, 9.42, 6.66], [-7.85, 4.71, 8.07], [-9.42, 3.14, 9.73], [-7.85, 4.71, 11.27], [0.0, 0.01, 12.79], [-7.98, 4.7, 14.47], [-6.32, 12.35, 16.42], [-7.9, 4.72, 17.53], [-0.0, 3.14, 6.66], [1.57, 4.71, 8.07], [0.0, 3.14, 9.73], [1.57, 4.71, 11.27], [0.02, 3.11, 12.81], [1.55, 4.69, 14.37], [0.07, 3.29, 16.2], [1.59, 4.91, 17.66], [-0.0, 6.28, 6.66], [1.57, 7.85, 8.07], [0.0, 6.28, 9.73], [1.57, 7.85, 11.27], [0.04, 6.29, 12.8], [1.67, 7.88, 14.38], [-0.04, 6.32, 15.82], [1.52, 7.51, 17.59], [-0.0, 9.42, 6.66], [-1.57, 1.57, 8.07], [0.0, 9.42, 9.73], [-1.57, 1.57, 11.27], [0.05, 9.46, 12.84], [-1.4, 1.54, 14.47], [0.09, 9.34, 15.92], [-1.59, 1.61, 17.31], [-1.41, 10.61, 29.08], [1.13, 8.02, 29.18], [-4.97, 11.8, 28.65], [-3.71, 9.64, 28.21], [-0.63, 8.61, 27.44], [2.19, 9.41, 27.29], [-4.19, 11.54, 26.13], [-2.87, 9.35, 25.87], [0.42, 10.0, 25.6], [-6.61, 10.6, 25.44], [-4.03, 11.48, 23.18], [-1.61, 8.91, 23.11], [1.68, 9.57, 22.7], [-6.43, 10.55, 22.43], [-3.35, 9.49, 21.36], [-0.57, 10.3, 21.29], [2.54, 9.27, 20.32], [-5.57, 10.25, 19.94], [-2.26, 10.92, 19.5], [0.11, 8.34, 19.59], [-2.46, 7.47, 29.08], [0.08, 4.88, 29.18], [-6.01, 8.66, 28.65], [-4.75, 6.5, 28.21], [-1.67, 5.47, 27.44], [1.14, 6.27, 27.29], [-5.24, 8.4, 26.13], [-3.92, 6.21, 25.87], [-0.63, 6.86, 25.6], [-7.66, 7.46, 25.44], [-5.08, 8.35, 23.18], [-2.65, 5.79, 23.11], [0.63, 6.45, 22.71], [-7.5, 7.4, 22.45], [-4.39, 6.41, 21.38], [-1.61, 7.17, 21.26], [1.51, 6.18, 20.31], [-6.63, 7.12, 20.0], [-3.33, 7.78, 19.45], [-0.9, 5.18, 19.64], [-3.5, 4.33, 29.08], [-0.97, 1.74, 29.18], [-7.06, 5.52, 28.65], [-5.8, 3.36, 28.21], [-2.72, 2.33, 27.44], [0.1, 3.13, 27.29], [-6.28, 5.26, 26.13], [-4.96, 3.07, 25.87], [-1.68, 3.72, 25.6], [-8.7, 4.32, 25.44], [-6.12, 5.21, 23.19], [-3.7, 2.63, 23.12], [-0.42, 3.3, 22.73], [-8.54, 4.27, 22.45], [-5.45, 3.21, 21.39], [-2.66, 4.04, 21.29], [0.47, 3.01, 20.35], [-7.68, 3.96, 19.97], [-4.39, 4.63, 19.56], [-1.93, 2.04, 19.67]], "relaxed_positions_A": [[-6.28, 3.14, 6.66], [-4.71, 4.71, 8.07], [-6.28, 3.14, 9.73], [-4.71, 4.71, 11.27], [-6.32, 3.17, 12.84], [-4.82, 4.68, 14.42], [-6.47, 3.17, 16.08], [-4.71, 4.69, 17.29], [-6.28, 6.28, 6.66], [-4.71, 7.85, 8.07], [-6.28, 6.28, 9.73], [-4.71, 7.85, 11.27], [-6.31, 6.24, 12.84], [-4.74, 7.8, 14.28], [-6.36, 6.36, 16.21], [-4.58, 7.84, 17.41], [-6.28, 9.42, 6.66], [-4.71, 10.99, 8.07], [-6.28, 9.42, 9.73], [-4.71, 10.99, 11.27], [-6.3, 9.42, 12.82], [-4.8, 11.09, 14.39], [-6.22, 9.35, 15.94], [-4.6, 10.77, 17.56], [-3.14, 3.14, 6.66], [-1.57, 4.71, 8.07], [-3.14, 3.14, 9.73], [-1.57, 4.71, 11.27], [-3.11, 3.12, 12.89], [-1.46, 4.64, 14.36], [-3.06, 3.16, 15.95], [-1.66, 4.91, 17.4], [-3.14, 6.28, 6.66], [-1.57, 7.85, 8.07], [-3.14, 6.28, 9.73], [-1.57, 7.85, 11.27], [-3.13, 6.2, 12.84], [-1.56, 7.89, 14.23], [-3.16, 6.29, 15.82], [-1.59, 7.91, 17.31], [-3.14, 9.42, 6.66], [-1.57, 10.99, 8.07], [-3.14, 9.42, 9.73], [-4.71, 1.57, 11.27], [-3.18, 9.48, 12.82], [-4.73, 1.63, 14.38], [-3.14, 9.42, 15.82], [-4.71, 1.57, 17.26], [3.14, 9.42, 6.66], [-7.85, 4.71, 8.07], [-9.42, 3.14, 9.73], [-7.85, 4.71, 11.27], [-0.02, 0.04, 12.82], [-7.94, 4.73, 14.51], [-6.38, 12.3, 16.48], [-7.95, 4.69, 17.59], [-0.0, 3.14, 6.66], [1.57, 4.71, 8.07], [0.0, 3.14, 9.73], [1.57, 4.71, 11.27], [0.03, 3.1, 12.81], [1.56, 4.66, 14.4], [0.13, 3.35, 16.32], [1.67, 4.94, 17.76], [-0.0, 6.28, 6.66], [1.57, 7.85, 8.07], [0.0, 6.28, 9.73], [1.57, 7.85, 11.27], [0.05, 6.29, 12.83], [1.66, 7.89, 14.41], [-0.02, 6.35, 15.86], [1.51, 7.46, 17.71], [-0.0, 9.42, 6.66], [-1.57, 1.57, 8.07], [0.0, 9.42, 9.73], [-1.57, 1.57, 11.27], [0.06, 9.5, 12.89], [-1.37, 1.59, 14.54], [0.11, 9.39, 15.99], [-1.54, 1.66, 17.42], [-1.43, 10.61, 29.29], [1.1, 8.02, 29.39], [-4.99, 11.8, 28.86], [-3.73, 9.64, 28.41], [-0.65, 8.61, 27.65], [2.17, 9.41, 27.5], [-4.21, 11.54, 26.34], [-2.89, 9.35, 26.07], [0.39, 10.0, 25.81], [-6.63, 10.6, 25.64], [-4.05, 11.48, 23.34], [-1.65, 8.91, 23.26], [1.68, 9.56, 22.9], [-6.44, 10.54, 22.57], [-3.37, 9.56, 21.54], [-0.54, 10.29, 21.46], [2.52, 9.25, 20.51], [-5.6, 10.25, 20.02], [-2.22, 10.9, 19.65], [0.12, 8.34, 19.71], [-2.48, 7.47, 29.29], [0.06, 4.88, 29.39], [-6.04, 8.66, 28.86], [-4.78, 6.5, 28.41], [-1.7, 5.47, 27.65], [1.12, 6.27, 27.5], [-5.26, 8.4, 26.34], [-3.94, 6.21, 26.07], [-0.65, 6.86, 25.81], [-7.68, 7.46, 25.64], [-5.1, 8.35, 23.32], [-2.69, 5.8, 23.27], [0.63, 6.44, 22.86], [-7.5, 7.4, 22.58], [-4.46, 6.34, 21.56], [-1.58, 7.16, 21.41], [1.48, 6.16, 20.43], [-6.66, 7.09, 20.1], [-3.38, 7.77, 19.67], [-0.92, 5.17, 19.75], [-3.53, 4.33, 29.29], [-0.99, 1.74, 29.39], [-7.09, 5.52, 28.86], [-5.82, 3.36, 28.41], [-2.74, 2.33, 27.65], [0.07, 3.13, 27.5], [-6.31, 5.26, 26.34], [-4.99, 3.07, 26.07], [-1.7, 3.72, 25.81], [-8.73, 4.32, 25.64], [-6.15, 5.21, 23.35], [-3.73, 2.64, 23.28], [-0.42, 3.3, 22.91], [-8.55, 4.27, 22.59], [-5.5, 3.22, 21.56], [-2.63, 4.03, 21.45], [0.44, 3.01, 20.52], [-7.72, 3.96, 20.06], [-4.38, 4.6, 19.7], [-1.91, 2.02, 19.8]], "largest_force_eV_per_A": 0.077}, "run_times": ["structure search with the learned potential PET-MAD and D3 (140 atoms): 183 s on 16 vCPUs (AMD EPYC).", "r²SCAN+rVV10 relaxation of a slab in our DFT code, 5 runs (60 to 140 atoms): 63 to 876 s each on 16 vCPUs (AMD EPYC).", "r²SCAN+rVV10 single point of a slab in our DFT code, 5 runs (60 to 140 atoms): 70 to 559 s each on 16 vCPUs (AMD EPYC, Intel Xeon)."]}